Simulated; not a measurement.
{"material": "amorphous SiO₂/largely crystalline HfO₂ with an oxide layer of 75% Sr and 25% Ba", "family": "dipole layers between amorphous silica and largely crystalline hafnia", "design": {"dopant": "Ba", "codopant": "Sr", "share": 75}, "added_cations_1e14_per_cm2": {"Ba": 1.81, "Sr": 5.44}, "method": "Learned potentials made this structure. NEP89 quenched the two films, and PET-MAD relaxed them, and then, with every mass set to 25 u, melted the middle of the stack at 5000 K, held it at 3200 K for 4.5 ps, cooled it to 1400 K in 9 ps and then to 100 K, and relaxed it. r²SCAN at 500 eV (PAW, Γ point, dipole correction) then relaxed it for up to 12 steps, towards 0.12 eV/Å. Atoms tagged 0 stayed where the potentials put them, and those tagged 2 moved as one body. The undoped stacks' and crystalline oxides' values were calculated beforehand in the DFT code, with the same PAW files. A threshold shift is the vacuum step of a blank, which is the same stack with a layer of HfO₂, less this stack's.", "check_against_measurements": "This method missed its check: for six elements, differences between mean shifts were 0.32 V off, where 0.25 was allowed and predicting no change gives 0.44. That supports a large change's direction, and not its size. The other quantities are unchecked. No measured shift was compared for Ba. Measured with Sr alone, in other stacks: the most negative of five caps of unknown dose (Kirsch et al., Applied Physics Letters, 2008), whose shifts were 0.25 to 0.6 V in size (Sivasubramani et al., VLSI Symposium 2007).", "limits": "There is no silicon channel, gate metal or fixed charge, and the layer was put at the interface by hand. The potentials have no explicit long-range electrostatics. PET-MAD's energies favour large dipoles more than r²SCAN's do, so it probably exaggerates differences between layers. The slab's free faces can set its gap. The melt's height is fixed by an assumed volume for each oxide, which the added thickness mostly repeats.", "note": "This is one small glass. Its step scatters from glass to glass by 0.6 to 1.2 V, depending on the layer, so only the mean of many is a prediction. A state's shares are as the DFT code divides it among the atoms, and another division would give other shares.", "zero_of_the_shifts": "The blank only adds HfO₂ to HfO₂, which should shift nothing, yet its vacuum step lies 0.26 ± 0.05 V from that of the stack with no layer, for an unknown cause. So the zero of these shifts is unsure by about that much, and those from the blank were mostly more negative than the measured ones.", "threshold_shift_of_all_cells_V": {"mean": -1.08, "standard_error": 0.088, "cells": 127, "mean_from_the_stack_with_no_layer": -0.823}, "r2SCAN": {"vacuum_step_hafnia_less_silica_eV": -1.132, "slab_gap_eV": 3.474, "highest_filled_state_shares": {"O": 0.95, "Si": 0.03, "Hf": 0.0, "Sr": 0.01, "Ba": 0.01}, "lowest_empty_state_shares": {"O": 0.56, "Si": 0.03, "Hf": 0.11, "Sr": 0.25, "Ba": 0.05}, "threshold_shift_V": 0.336, "largest_force_left_eV_per_angstrom": 0.071, "dopants": {"Ba": {"effective_coordination_number": 5.03, "oxygen_bond_angstrom": 2.714, "share_of_its_oxygens_on_Si": 0.67, "share_of_its_oxygens_on_Hf": 0.25}, "Sr": {"effective_coordination_number": 4.45, "oxygen_bond_angstrom": 2.464, "share_of_its_oxygens_on_Si": 0.35, "share_of_its_oxygens_on_Hf": 0.6}}, "Si_O_Si_bridges": 45, "oxygens_on_one_Si": 6, "O_O_bonds": 0}, "structure_from_the_learned_potentials": {"cell_angstrom": [10.5, 10.5, 29.0], "elements": "O Si O O Si O O O Si O O O Si Si O O Si O O Si Si Si O O O O O O O Si Si O O Si O Si Si O Si O O O O O O O Si O O Si O Si O Si O Si O O O Si O O O Si O O Si Si O O O O O O Hf O O Hf O Hf O Hf O O Hf O O O O O O Hf O O Hf Hf O O Hf O Hf O O O O O O Hf Hf Hf O Hf O Hf Hf O Hf O O O O Hf O O O Hf Hf O O Hf O O O Hf O O Hf O O O Hf O O O Sr Sr O O O Sr Ba Sr Sr O Ba O O O O Sr", "tags": "1110100111100111100000000110110111001101000010001111101001101001000010112221222212112121221121211111221121111122211211221122122112221211122212211111111111111111", "positions_angstrom": [[10.314, 8.065, 12.348], [9.418, 9.427, 12.143], [5.914, 6.069, 9.126], [5.727, 4.44, 7.291], [2.861, 8.882, 13.306], [9.86, 3.636, 5.891], [4.069, 10.345, 7.63], [7.427, 7.732, 10.242], [0.558, 1.578, 11.898], [6.819, 3.804, 9.638], [1.688, 9.282, 14.328], [3.89, 1.062, 5.287], [5.192, 7.603, 6.075], [6.043, 0.824, 10.879], [1.266, 4.46, 9.942], [3.225, 5.846, 9.211], [1.55, 5.828, 9.234], [2.062, 2.992, 5.64], [9.553, 6.292, 6.049], [6.739, 4.906, 8.448], [4.602, 10.347, 6.084], [10.162, 10.208, 6.517], [0.714, 2.523, 7.827], [4.682, 3.587, 5.203], [3.867, 2.398, 7.546], [8.329, 9.248, 13.295], [2.187, 1.671, 12.222], [0.279, 1.008, 5.72], [8.884, 2.267, 9.1], [8.439, 8.614, 9.365], [3.622, 2.554, 5.926], [1.158, 7.069, 10.281], [2.918, 9.743, 11.872], [6.0, 8.102, 10.996], [6.201, 0.14, 6.252], [4.479, 6.776, 8.919], [0.924, 7.025, 11.864], [0.474, 1.5, 10.313], [4.22, 1.172, 8.572], [3.143, 1.014, 9.803], [7.399, 4.626, 5.315], [4.439, 8.884, 5.377], [8.222, 4.952, 7.762], [5.248, 6.187, 5.281], [5.649, 1.192, 9.33], [1.017, 6.368, 7.757], [5.783, 4.693, 5.698], [9.318, 7.638, 8.385], [0.441, 5.527, 12.377], [9.784, 4.332, 12.49], [2.325, 7.324, 12.691], [3.27, 0.723, 11.399], [10.321, 0.283, 12.522], [8.778, 4.847, 6.216], [5.895, 7.129, 12.236], [7.301, 9.563, 6.755], [8.658, 9.953, 5.976], [0.103, 2.902, 12.742], [8.868, 4.715, 13.733], [10.303, 7.266, 7.141], [6.163, 9.759, 11.196], [10.142, 0.188, 8.071], [4.367, 7.405, 7.446], [8.02, 2.946, 10.281], [7.586, 9.566, 8.357], [0.325, 8.695, 6.487], [10.347, 1.604, 8.838], [0.586, 2.57, 6.212], [8.898, 3.98, 11.173], [6.732, 8.081, 6.352], [9.184, 9.525, 10.518], [4.675, 7.968, 10.015], [8.795, 9.478, 21.782], [5.296, 6.756, 21.982], [1.797, 8.23, 23.368], [3.781, 6.485, 16.488], [3.538, 1.834, 23.791], [0.043, 0.393, 22.261], [5.289, 4.226, 21.785], [0.043, 5.642, 22.268], [6.969, 5.762, 16.128], [5.298, 8.229, 23.372], [3.558, 5.398, 20.164], [3.737, 1.708, 16.159], [7.044, 0.392, 22.269], [8.433, 7.698, 18.594], [7.042, 1.831, 23.796], [7.062, 2.706, 19.942], [0.046, 9.525, 23.735], [1.794, 6.755, 21.98], [1.833, 2.86, 17.896], [8.794, 3.922, 19.71], [1.792, 1.506, 21.976], [8.889, 5.15, 18.027], [8.79, 2.978, 23.372], [1.78, 9.582, 19.683], [3.573, 0.204, 20.102], [3.276, 8.3, 19.285], [7.052, 1.368, 18.165], [1.763, 5.715, 18.255], [1.79, 2.977, 23.369], [7.049, 9.525, 23.745], [8.73, 2.586, 18.126], [10.42, 1.79, 16.158], [3.545, 7.085, 23.791], [7.053, 1.56, 16.211], [3.492, 2.896, 19.785], [5.338, 3.822, 19.744], [0.094, 1.604, 18.127], [3.754, 6.545, 18.394], [0.042, 1.83, 23.792], [3.544, 5.642, 22.266], [8.795, 6.756, 21.981], [3.505, 1.569, 18.131], [1.791, 4.124, 19.614], [8.793, 1.508, 21.979], [10.356, 6.609, 18.274], [5.651, 7.667, 18.649], [3.548, 9.528, 23.743], [0.047, 7.083, 23.796], [8.964, 0.042, 18.013], [8.948, 9.37, 19.596], [5.301, 9.476, 21.786], [5.294, 1.504, 21.982], [7.1, 5.322, 20.047], [8.797, 8.229, 23.369], [7.043, 5.641, 22.27], [10.474, 5.403, 20.152], [5.276, 5.124, 18.21], [3.543, 0.392, 22.266], [7.033, 4.274, 23.746], [1.8, 9.477, 21.782], [1.763, 0.239, 18.055], [5.29, 2.98, 23.371], [7.042, 10.279, 19.942], [0.026, 0.205, 20.135], [5.147, 9.371, 19.577], [8.784, 4.228, 21.788], [7.048, 7.082, 23.797], [1.79, 4.226, 21.786], [7.053, 6.247, 18.055], [0.036, 4.274, 23.742], [3.539, 4.277, 23.743], [0.29, 8.26, 19.384], [5.258, 0.028, 15.406], [1.883, 2.346, 14.901], [0.0, 7.219, 16.445], [2.987, 4.364, 14.299], [4.274, 8.889, 14.01], [7.515, 6.862, 13.86], [3.272, 4.521, 11.823], [4.806, 4.276, 15.958], [8.58, 3.526, 15.889], [0.112, 2.908, 19.768], [9.993, 9.697, 15.489], [5.351, 2.562, 18.107], [5.206, 0.004, 17.957], [7.341, 1.755, 11.203], [4.749, 1.318, 11.816], [1.924, 6.483, 15.139]]}, "structure_after_r2SCAN": {"cell_angstrom": [10.5, 10.5, 29.0], "elements": "O Si O O Si O O O Si O O O Si Si O O Si O O Si Si Si O O O O O O O Si Si O O Si O Si Si O Si O O O O O O O Si O O Si O Si O Si O Si O O O Si O O O Si O O Si Si O O O O O O Hf O O Hf O Hf O Hf O O Hf O O O O O O Hf O O Hf Hf O O Hf O Hf O O O O O O Hf Hf Hf O Hf O Hf Hf O Hf O O O O Hf O O O Hf Hf O O Hf O O O Hf O O Hf O O O Hf O O O Sr Sr O O O Sr Ba Sr Sr O Ba O O O O Sr", "tags": "1110100111100111100000000110110111001101000010001111101001101001000010112221222212112121221121211111221121111122211211221122122112221211122212211111111111111111", "positions_angstrom": [[10.324, 8.061, 12.321], [9.432, 9.427, 12.101], [5.916, 6.071, 9.119], [5.727, 4.44, 7.291], [2.911, 8.877, 13.175], [9.86, 3.636, 5.891], [4.069, 10.345, 7.63], [7.45, 7.717, 10.236], [0.574, 1.566, 11.882], [6.809, 3.792, 9.626], [1.782, 9.296, 14.224], [3.89, 1.062, 5.287], [5.192, 7.603, 6.075], [6.052, 0.807, 10.862], [1.252, 4.457, 9.894], [3.223, 5.85, 9.204], [1.549, 5.834, 9.216], [2.062, 2.992, 5.64], [9.553, 6.292, 6.049], [6.739, 4.906, 8.448], [4.602, 10.347, 6.084], [10.162, 10.208, 6.517], [0.714, 2.523, 7.827], [4.682, 3.587, 5.203], [3.867, 2.398, 7.546], [8.32, 9.265, 13.228], [2.2, 1.65, 12.201], [0.279, 1.008, 5.72], [8.862, 2.228, 9.065], [8.444, 8.614, 9.355], [3.622, 2.554, 5.926], [1.148, 7.085, 10.233], [2.874, 9.72, 11.726], [6.017, 8.084, 10.989], [6.201, 0.14, 6.252], [4.479, 6.776, 8.919], [0.943, 7.032, 11.816], [0.48, 1.493, 10.301], [4.22, 1.172, 8.572], [3.136, 1.074, 9.782], [7.399, 4.626, 5.315], [4.439, 8.884, 5.377], [8.222, 4.952, 7.762], [5.248, 6.187, 5.281], [5.652, 1.191, 9.321], [1.017, 6.368, 7.757], [5.783, 4.693, 5.698], [9.318, 7.638, 8.385], [0.478, 5.524, 12.3], [9.824, 4.333, 12.386], [2.357, 7.32, 12.602], [3.267, 0.712, 11.358], [10.33, 0.278, 12.502], [8.778, 4.847, 6.216], [5.923, 7.088, 12.205], [7.301, 9.563, 6.755], [8.658, 9.953, 5.976], [0.129, 2.909, 12.688], [8.879, 4.721, 13.595], [10.303, 7.266, 7.141], [6.199, 9.746, 11.156], [10.142, 0.188, 8.071], [4.367, 7.405, 7.446], [8.018, 2.929, 10.244], [7.586, 9.566, 8.357], [0.325, 8.695, 6.487], [10.347, 1.604, 8.838], [0.586, 2.57, 6.212], [8.947, 3.96, 11.072], [6.732, 8.081, 6.352], [9.207, 9.53, 10.484], [4.688, 7.972, 10.006], [8.95, 9.471, 21.519], [5.45, 6.748, 21.718], [1.951, 8.222, 23.104], [3.958, 6.504, 16.234], [3.692, 1.826, 23.528], [0.197, 0.386, 21.998], [5.444, 4.218, 21.522], [0.197, 5.634, 22.005], [7.085, 5.759, 15.917], [5.452, 8.221, 23.109], [3.701, 5.394, 19.901], [3.94, 1.689, 15.928], [7.198, 0.384, 22.005], [8.579, 7.671, 18.366], [7.196, 1.824, 23.533], [7.212, 2.694, 19.722], [0.2, 9.517, 23.471], [1.948, 6.747, 21.716], [1.989, 2.837, 17.634], [8.944, 3.901, 19.465], [1.947, 1.498, 21.712], [9.025, 5.112, 17.778], [8.944, 2.97, 23.109], [1.938, 9.568, 19.419], [3.724, 0.196, 19.84], [3.43, 8.303, 18.996], [7.204, 1.326, 17.964], [1.91, 5.699, 17.968], [1.945, 2.97, 23.105], [7.204, 9.517, 23.481], [8.878, 2.541, 17.921], [10.531, 1.753, 15.96], [3.7, 7.078, 23.528], [7.23, 1.474, 16.01], [3.64, 2.886, 19.528], [5.487, 3.809, 19.493], [0.245, 1.575, 17.922], [3.915, 6.539, 18.133], [0.197, 1.823, 23.529], [3.698, 5.635, 22.003], [8.949, 6.748, 21.717], [3.677, 1.544, 17.89], [1.949, 4.118, 19.341], [8.947, 1.501, 21.716], [10.484, 6.581, 18.029], [5.803, 7.642, 18.423], [3.702, 9.52, 23.48], [0.202, 7.075, 23.532], [9.125, 0.0, 17.78], [9.11, 9.338, 19.352], [5.456, 9.468, 21.523], [5.448, 1.497, 21.719], [7.243, 5.309, 19.795], [8.951, 8.221, 23.106], [7.197, 5.633, 22.006], [10.626, 5.399, 19.89], [5.414, 5.097, 17.952], [3.697, 0.384, 22.002], [7.188, 4.266, 23.483], [1.954, 9.469, 21.518], [1.921, 0.218, 17.793], [5.444, 2.972, 23.108], [7.195, 10.267, 19.68], [0.185, 0.198, 19.871], [5.29, 9.349, 19.323], [8.939, 4.22, 21.525], [7.202, 7.074, 23.534], [1.945, 4.219, 21.522], [7.196, 6.226, 17.832], [0.19, 4.266, 23.479], [3.693, 4.269, 23.48], [0.448, 8.258, 19.091], [5.452, -0.002, 15.156], [2.02, 2.299, 14.802], [0.082, 7.186, 16.204], [3.056, 4.336, 14.135], [4.365, 8.928, 13.768], [7.625, 6.86, 13.772], [3.275, 4.448, 11.703], [4.947, 4.285, 15.689], [8.707, 3.435, 15.669], [0.276, 2.906, 19.526], [10.068, 9.673, 15.341], [5.521, 2.53, 17.881], [5.355, -0.031, 17.709], [7.335, 1.761, 11.198], [4.752, 1.274, 11.803], [2.035, 6.439, 14.995]]}, "run_times": ["melt and quench of 2 cells with the learned potential PET-MAD, 64 runs (160 atoms): 2,636 to 7,212 s each on 4 vCPUs (AMD EPYC, Intel Xeon).", "r²SCAN relaxation, 127 runs (160 atoms): 93 to 1,221 s each on 16 vCPUs (AMD EPYC, Intel Xeon).", "HSE06 single point, 4 runs (160 atoms): 686 to 1,504 s each on 16 vCPUs (AMD EPYC, Intel Xeon)."]}